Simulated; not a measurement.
{"formula": "Ca2(CO3)F2", "space_group": "Pbcn", "property": "band gap under pressure", "method": {"name": "r²SCAN, from cells of slightly less and more volume with the shape and atoms relaxed, at 0 K", "program": "dft", "known_error": "In our tests of r²SCAN on nine mostly stiff crystals without moments, the gap's dE/d ln V was on average 1.0 eV from the measured one and its dE/dP 7 meV per GPa, though a soft crystal's error per GPa can be many times that."}, "notes": ["The remaining notes are on the crystal's structure and ground state.", "The gap in r²SCAN is typically 20 to 30% too narrow, by our tests."], "caution": "Some of these results are doubtful; see the notes after them.", "values": {"gap_slope_with_pressure_meV_per_GPa": 39.2, "gap_slope_with_log_volume_eV": -2.93, "least_direct_gap_slope_with_log_volume_eV": null, "hydrostatic_bulk_modulus_GPa": 74.8}, "structure": {"cell": {"a": 7.618, "b": 7.537, "c": 6.494}, "sites": [["Ca", "8d", 0.1759, 0.1613, 0.0344], ["C", "4c", 0, 0.5281, 0.25], ["O", "4c", 0, 0.6998, 0.25], ["O", "8d", 0.1329, 0.4446, 0.1785], ["F", "8d", 0.1199, 0.1211, 0.3979]], "relaxed_in": "r²SCAN", "starting_structure": "a measured one from the Crystallography Open Database"}, "ground_state": {"method": "r²SCAN", "program": "dft", "energy_above_hull_meV_per_atom": 10, "band_gap_eV": 6.01, "magnetic_order": "none"}, "notes_on_the_results": {"notes": ["With 2% less and more volume (steps of 0.02 in ln V), and the shape and atoms relaxed, the pressure changes by +1.58 and −1.41 GPa, which is a bulk modulus of 74.8 GPa. Each 1% of volume changes a by 0.27%, b by 0.01% and c by 0.73%.", "The r²SCAN gap changes by +64 meV when squeezed and by −53 meV when stretched, so dE/d ln V is −2.93 eV and dE/dP is 39.2 meV per GPa.", "The least direct gap changes by +60 meV when squeezed and by −48 meV when stretched. Those make no single slope. The squeezed side alone gives a dE/d ln V of −3.02 eV and the stretched side −2.42, and neither counts as a result."]}, "run_times": {"this_property": ["r²SCAN relaxation in a fixed cell, 6 runs (32 atoms, 120 k-points): from 18 s (2 steps) to 35 s (6 steps) on 16 vCPUs (AMD EPYC), summing to 2.6 min.", "r²SCAN single point with band energies, 3 runs (32 atoms, 36 k-points, bands at 48 k-points): 13 to 18 s each on 16 vCPUs (AMD EPYC), summing to 46 s.", "Together these used 54 vCPU-minutes."]}}